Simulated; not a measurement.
{"formula": "Ba2ZnAmO6", "space_group": "Fm-3m", "property": "band gap", "method": {"name": "HSE06, without phonons or spin–orbit coupling", "program": "our DFT code", "known_error": "We have no test on such magnets, and in our tests on four magnetic dioxides of actinides HSE06 missed the measured gap by 0.3 eV on average."}, "notes": ["Whether the gap is direct is judged in the zone of the magnetic cell, which is twice as large as the crystal's primitive cell and folds its bands.", "With americium this gap may depend on the code: in our one test, of its diiodide, VASP's was 0.4 eV narrower than our DFT code's.", "Spin–orbit coupling, which is left out, splits a partly filled f shell, and may change this gap markedly.", "The remaining notes are on the crystal's structure and ground state.", "Nearly all the compounds of Am from which the hull is built are copies of like elements' compounds, so a missing competing phase is likelier than usual.", "A partly filled 5f shell has several states in r²SCAN, and a calculation can end in one that is up to 0.1 eV per atom above the lowest, with another gap and another ranking of the magnetic orders. In our tests against measurement, r²SCAN bound trivalent americium too weakly, by about 0.8 eV for each Am atom, and tetravalent by 0.4. So it can make americium divalent where it really isn't.", "r²SCAN puts the filled 5f levels of americium too high and the empty ones too low, so the real gap may be much wider than r²SCAN's, as it was by 1.5 to 2 eV in our tests of three dioxides.", "r²SCAN can choose the wrong magnetic order, or give one to a crystal that really has none."], "caution": "The crystal's structure or ground state is in some doubt; see the notes after the results.", "structure": {"cell": {"a": 8.342}, "sites": [["Ba", "8c", 0.25, 0.25, 0.25], ["Zn", "4a", 0, 0, 0], ["Am", "4b", 0.5, 0.5, 0.5], ["O", "24e", 0.2523, 0, 0]], "relaxed_in": "r²SCAN", "starting_structure": "a guess, made by putting other elements into another crystal's structure, with its cell estimated from like compounds, by learned potentials and a fit to DFT's volumes"}, "values": {"band_gap_eV": 2.26, "gap_type": "indirect", "least_direct_gap_eV": 2.3, "band_gap_with_spin_orbit_eV": null}, "ground_state": {"method": "r²SCAN", "program": "our DFT code", "energy_above_hull_meV_per_atom": 0, "band_gap_eV": 0.59, "band_gap_with_spin_orbit_eV": 0.51, "magnetic_order": "antiferromagnetic"}, "notes_on_the_results": {"notes": ["HSE06 with spin–orbit coupling isn't set up here for magnets. The change that the coupling makes in r²SCAN would leave a gap of 2.18 eV, but what it does to this partly filled shell there needn't hold in HSE06.", "The remaining notes are on the crystal's structure and ground state.", "The ground state's moments on americium are the spins alone, without the orbital moments that spin–orbit coupling brings. The real moments on americium, and their order, may be quite different, or they may vanish.", "A distortion to a lower symmetry strains the crystal by up to 0.4% and shifts atoms by up to 0.08 Å, which is averaged out in the structure that is given."]}, "run_times": {"this_property": ["Our DFT code, HSE06 single point, 2 runs (20 atoms, 32 k-points, spin-polarised): 2.9 to 4.3 min each on 16 vCPUs (Intel Xeon).", "Our DFT code, PBEsol+U single point, 2 runs (20 atoms, 8 k-points, spin-polarised): 21 to 22 s each on 4 vCPUs (Intel Xeon).", "Our DFT code, PBEsol+U search for the lowest filling of the orbitals (20 atoms, 8 k-points, spin-polarised, light settings): 39 s on 4 vCPUs (Intel Xeon).", "Together these used 2.0 vCPU-hours."]}}